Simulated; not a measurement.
{"formula": "La2Zr2O7", "space_group": "Fd-3m", "property": "barrier to an ion's migration", "of": {"ion": "La", "charge": 3, "mechanism": "vacancy", "path": "the easiest"}, "method": {"name": "r²SCAN in a supercell, on paths from nudged elastic bands in the learned potential PET-MAD", "program": "The DFT code, with UPET 0.3.1 and ASE 3.30 for the paths"}, "notes": ["The barrier is the least energy, above the lowest form of one isolated vacancy, at which the hops that were found join into an endless path. The energy to make the vacancy, its binding to other defects, and zero-point motion are left out.", "The supercell has 88 atoms and repeats every 10.8 Å, with the crystal's lattice held. The vacancy is made by removing La³⁺, against a uniform background charge, so no polaron goes with it. A real vacancy may take a lower charge than that.", "The potential's own values and the size corrections come from structures that the learned potential PET-MAD relaxed and DFT didn't. The potential was trained on r²SCAN, and has no notion of charge.", "Each energy has its own size correction, for the strain between the defect and its periodic copies, which the potential finds in a cell of 176 atoms. By a sum over point charges, the charge's interaction with its copies makes the barrier too high by about 1.3 eV divided by the static permittivity, which wasn't calculated.", "The search follows a limited number of forms and hops, and can miss a lower path.", "Fixed settings of the search for hops, unless a run says otherwise: BFGS relaxes the defect's forms to 0.015 eV/Å or for 150 steps, whichever comes first. A band starts with 5 to 9 images between its ends, and has springs of 1 eV/Å² and the improved tangent. FIRE moves it to 0.3 eV/Å or for 25 steps, and then, with its top image climbing and looser limits for the others, to 0.04 eV/Å or for 80 steps. A band that passes a resting place is split there. A top image that hasn't settled is then moved on its own, by BFGS. A hop is given up if its ends relax to other places, if over 0.12 eV/Å is left on its top image, or if an atom jumps over 2.2 Å between images. In a larger cell BFGS relaxes each form and saddle to 0.01 eV/Å or for 110 steps, with a saddle kept from moving along its band. Any band still running 120 minutes into the search is stopped, and so is any relaxation at 180 minutes.", "Fixed settings of DFT's correction of a hop: it takes up to 10 quasi-Newton steps, which start from the potential's force constants and move no atom over 0.2 Å. They end once the next is predicted to change the energy by under 0.02 eV, or 0.06 after the last that is allowed, and that change is added. A saddle whose first forces reach 0.15 eV/Å (rms) is also tested by a step off it, if any step is left.", "The remaining notes are on the crystal's structure and ground state.", "The gap in r²SCAN is typically 20 to 30% too narrow, by our tests."], "caution": "The crystal's structure or ground state is in some doubt; see the notes after the results.", "values": {"barrier_eV": 2.66, "path_crosses_the_crystal": "in all three directions", "hops_calculated_in_DFT": [{"between": "two La sites", "length_Å": 3.82, "direction": "along ⟨110⟩", "saddle_above_the_lowest_form_eV": 2.66}], "neighbours_of_the_moving_ion": {"at_the_limiting_saddle": "2 O at 2.15 to 2.28 Å, 4 more O at 2.63 to 2.80 Å and 2 Zr at 3.15 to 3.23 Å", "nearest_other_atom_there": "La at 3.78 Å", "nearest_O_when_it_is_on_its_lattice_site": "8 at 2.34 to 2.64 Å"}, "size_correction_in_the_barrier_eV": -0.08, "by_the_learned_potential_alone": {"barrier_eV": 2.52, "energies_along_the_limiting_hop_without_size_correction_eV": [0.0, 0.27, 1.2, 2.19, 2.6, 2.25, 1.21, 0.3, 0.01], "limiting_hop_bows_by_Å": 0.5}}, "structure": {"origin_choice": 2, "cell": {"a": 10.814}, "sites": [["La", "16c", 0, 0, 0], ["Zr", "16d", 0.5, 0.5, 0.5], ["O", "8a", 0.125, 0.125, 0.125], ["O", "48f", 0.4184, 0.125, 0.125]], "relaxed_in": "r²SCAN", "starting_structure": "a measured one from the Crystallography Open Database"}, "ground_state": {"method": "r²SCAN", "program": "dft", "energy_above_hull_meV_per_atom": 0, "magnetic_order": "none"}, "notes_on_the_results": {"notes": ["On the potential's vacancy and saddle, r²SCAN found forces of 0.18 eV/Å (rms). Relaxing them in r²SCAN moved atoms by up to 0.06 Å. That took 1 step for the vacancy and 1 step for the saddle.", "In the supercell the potential has 2.60 eV for the saddle that limits its own easiest path, and on the same structures, with no atom moved, a second potential, PET-OMat, has 2.33 eV.", "The remaining notes are on the crystal's structure and ground state.", "Learned potentials relaxed some other structures of this formula and put them higher, and DFT didn't calculate them, so one may still be lower."]}, "run_times": {"this_property": ["The learned potential PET-MAD, relaxations and nudged elastic bands for a vacancy's hops (87 atoms, at least 1 path, minima and saddles relaxed again with 175 atoms): 2.1 min on 16 vCPUs (Intel Xeon).", "The learned potential PET-MAD, finite-difference Hessian to precondition DFT's steps, 2 runs (87 atoms): 73 s each on 4 vCPUs (Intel Xeon).", "r²SCAN single point, 5 runs (87 atoms, 1 k-point, charged cell): 41 to 53 s each on 4 vCPUs (AMD EPYC), summing to 3.8 min.", "Together these used 59 vCPU-minutes."]}}